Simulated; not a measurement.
{"formula": "KNaPuCl6", "space_group": "P-31c", "property": "magnetic ground state among collinear orders", "method": {"name": "r²SCAN+rVV10", "program": "dft", "known_error": "On compounds of Ce, Yb and the actinides in our tests, it told rightly whether a magnet has a net moment or is an antiferromagnet in 29 of 41, and gave moments to 30 of 43 that have no magnetic order."}, "notes": ["The moments are spins alone, and a site's is that within a sphere whose radius is about 0.4 of its atom's shortest bond.", "The values with spin–orbit coupling rest on a further run, with no atom moved and the spins started along c. All the others leave it out. A small change in an actinide's spin doesn't show that the coupling matters little.", "A partly filled 5f shell has several states in r²SCAN, and a calculation can end in one that is up to 0.1 eV per atom above the lowest, with another gap and another ranking of the magnetic orders.", "The moments on plutonium are the spins alone, without the orbital moment, which opposes the spin and is usually as large or larger. The real moments on plutonium, and their order, may be quite different, or they may vanish.", "r²SCAN puts the filled 5f levels of plutonium too high and the empty ones too low, so the real gap may be much wider than r²SCAN's, as it was by 1.5 to 2 eV in our tests of three dioxides."], "caution": "Some of these results are doubtful; see the notes after them.", "values": {"magnetic_order": "ferromagnetic", "kind_of_order_is_decided_in_this_method": false, "net_moment_μB_per_formula_unit": 4.0, "magnetisation_T": 0.17, "site_moments_μB": {"Pu": 3.85}, "with_spin_orbit": {"sizes_of_spin_moments_μB": {"Pu": 3.67}, "net_spin_moment_μB_per_formula_unit": 3.86}, "without_it_on_the_same_k_points": {"sizes_of_spin_moments_μB": {"Pu": 3.85}, "net_spin_moment_μB_per_formula_unit": 4.0}, "list_of_orders_from_another_structure_or_filling": [{"order": "spins opposed in 2/3 of the Pu–Pu pairs at 7.05 Å and 1/3 at 7.54 Å", "energy_meV_per_magnetic_atom": -219}, {"order": "spins opposed in 2/3 of the Pu–Pu pairs at 7.05 Å and 2/3 at 7.54 Å", "energy_meV_per_magnetic_atom": -219}, {"order": "spins opposed in 2/3 of the Pu–Pu pairs at 7.05 Å and half at 7.54 Å", "energy_meV_per_magnetic_atom": -218}, {"order": "parallel spins", "energy_meV_per_magnetic_atom": 0}]}, "structure": {"cell": {"a": 7.035, "c": 12.753}, "sites": [["K", "2b", 0, 0, 0], ["Na", "2c", "1/3", "2/3", 0.25], ["Pu", "2d", "2/3", "1/3", 0.25], ["Cl", "12i", 0.0179, 0.3739, 0.6341]], "relaxed_in": "r²SCAN+rVV10", "starting_structure": "a calculated one from the Alexandria database"}, "ground_state": {"method": "r²SCAN+rVV10", "program": "dft", "energy_above_hull_meV_per_atom": 10}, "notes_on_the_results": {"notes": ["A run with spin–orbit coupling can settle in several states, so it was started both afresh and from the saved density of a run without the coupling. The start from the density gives the values with the coupling, since it ended 6 meV per Pu atom below the fresh start, which had a gap of 1.32 eV. These starts can't rule out a still lower state. Each run that read the density was on the DFT code, and its time includes a repeat of the run that saved it.", "By their coarse meshes of k-points, the list's energies can be several meV off.", "The magnetic order is undecided, since the lowest states are too close to rank with confidence. One of them has opposed spins and no net moment, and the values are for another.", "This is the lowest state found from six collinear starts. The list's distances and energies, per Pu, are from rougher runs with fewer k-points, on the structure to which parallel spins first relaxed. With the two compared states relaxed and with the full k-points, the best other state (spins opposed in none of the pairs at 7.05 Å and all at 7.54 Å) lies 0.1 meV per Pu higher. The list leaves out further states, from 0.0 up.", "Parallel spins gain 233 meV per Pu by a distortion that changes the crystal's symmetry, to which an opposed order led, and the comparison allows for that. Much of that gain may come from another filling of the f orbitals, and not from the atoms' moves.", "A distortion to a lower symmetry strains the crystal by up to 1.3% and shifts atoms by up to 0.05 Å, which is averaged out in the structure that is given.", "The list is from before parallel spins gained 233 meV per Pu, so its differences hold much of that gain, and aren't couplings of the spins."]}}